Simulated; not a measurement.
{"formula": "ScMgPtZn", "space_group": "F-43m", "property": "Bader charges", "method": {"name": "r²SCAN, with Bader's analysis of the density", "program": "our DFT code", "known_error": "In our tests on over 100 crystals, our DFT code's and VASP's mean charges of an element differed by 0.01 e in the median, and by about 0.3 e at most, in perchlorates, where our DFT code's match a calculation with all the electrons."}, "notes": ["A Bader charge is not an oxidation state: in a salt it's usually smaller, and in an alloy it also counts how the atoms share the space.", "Our own script averages the atoms' charges, and gives any maximum of the density on a bond between two like atoms of a non-metal or metalloid to those atoms.", "Electrons between the atoms, as in an electride, count as an atom's unless the density has a maximum there.", "The values leave out spin–orbit coupling."], "values": {"mean_charges_e": {"Sc": 1.58, "Mg": 1.59, "Pt": -2.41, "Zn": -0.75}, "mean_basin_volumes_Å3": {"Sc": 10.7, "Mg": 5.7, "Pt": 31.3, "Zn": 20.2}}, "structure": {"cell": {"a": 6.473}, "sites": [["Sc", "4a", 0, 0, 0], ["Mg", "4b", 0.5, 0.5, 0.5], ["Pt", "4c", 0.25, 0.25, 0.25], ["Zn", "4d", 0.75, 0.75, 0.75]], "relaxed_in": "r²SCAN", "starting_structure": "a calculated one from the Open Quantum Materials Database"}, "ground_state": {"method": "r²SCAN", "program": "our DFT code", "energy_above_hull_meV_per_atom": 32, "magnetic_order": "none"}, "run_times": {"this_property": ["Our DFT code, r²SCAN single point with Bader charges (4 atoms, 15×15×15 k-mesh): 14 s on 4 vCPUs (AMD EPYC)."]}}